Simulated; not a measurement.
{"formula": "MgNiAs", "space_group": "R-3m", "property": "optical response and colour of a metal", "method": {"name": "r²SCAN", "program": "dft", "known_error": "In our tests on 21 metals, its reflectance near 633 nm missed the measured one by 4 percentage points in the median, but by 19 to 28 in copper, TiN and AuAl₂, and in an earlier test by 38 in VN."}, "notes": ["The spectrum is that of independent particles, without local fields or spin–orbit coupling. The free electrons' damping isn't calculated, but taken as 0.1 eV. The transitions between bands are smeared by 0.1 eV, and their lifetimes, which would smooth peaks and dips, are left out.", "A reflectance is a flat surface's at normal incidence, and the colour is that of its mirror reflection in daylight. They and ε are means over polarisations. The film is free-standing and has that mean ε, and the sunlight is AM1.5G. The sphere is far smaller than the wavelength, and a value for a range is a mean over photon energy. The dip is the lowest clear local minimum from 390 to 750 nm, and its place is only rough.", "The lowest plasmon is taken as the first energy at which ε₁ rises through zero with an ε₂ under 2, or under 5 if that zero is sharp. The strongest peak of energy loss can lie far higher. Over 8 eV ε₁ often grazes zero, so the plasmon can be many eV wide, and another zero could have counted. Its energy hasn't been tested against measurement."], "caution": "The crystal's structure or ground state is in some doubt; see the notes after the results.", "values": {"unscreened_plasma_energy_of_free_electrons_eV": 4.3, "least_unscreened_plasma_energy_over_polarisations_eV": 4.15, "polarisation_of_plasmon_and_onset": "none, as they are those of the mean ε", "lowest_plasmon_eV": 17.3, "interband_onset_eV": null, "reflectance_percent": {"450 nm": 34, "550 nm": 32, "633 nm": 37, "650 nm": 36}, "permittivity_at_633_nm": {"ε1": 4.4, "ε2": 10}, "dip_in_reflectance": {"wavelength_nm": 520, "reflectance_percent": 31}, "interband_ε2": {"0.5 eV": 14, "0.75 eV": 20, "1 eV": 9.8, "1.25 eV": 10, "1.5 eV": 8.6, "2 eV": 10, "3 eV": 10, "5 eV": 8.8}, "colour_CIELAB": {"L*": 64, "a*": 6, "b*": -1, "C*": 6}, "sunlight_absorbed_by_an_opaque_piece_percent": 56, "daylight_through_a_10_nm_film_percent": 46, "width_of_hyperbolic_range_eV": 0.0, "absorption_of_a_small_sphere_in_water_um2_per_um3": {"400 to 700 nm": 15, "700 to 1350 nm": 12}, "mean_interband_ε2_from_800_to_2500_nm": 12}, "structure": {"cell": {"a": 4.052, "c": 19.646}, "sites": [["Mg", "6c", 0, 0, 0.2288], ["Ni", "6c", 0, 0, 0.3629], ["As", "3a", 0, 0, 0], ["As", "3b", 0, 0, 0.5]], "relaxed_in": "r²SCAN", "starting_structure": "a calculated one from the Alexandria database"}, "ground_state": {"method": "r²SCAN", "program": "dft", "energy_above_hull_meV_per_atom": 31, "magnetic_order": "none"}, "notes_on_the_results": {"notes": ["The free electrons' plasma energy is 4.30 eV (4.4 across c and 4.1 along c). The mean ε₁ first rises through zero at 1.42 eV, but with an ε₂ of 9.7 that is too damped to count as a plasmon. The lowest zero that is sharp, or has little loss, is the plasmon at 17.30 eV.", "Up to 8 eV, the mean ε₂ of the transitions between bands has local peaks of 20 at 0.7 eV, 11 at 3.8 eV and 12 at 5.5 eV. It is already over 1 at 0.3 eV, the lowest energy that is looked at, so no onset is given. A clear window, in which it stays under 1 just above the plasmon, is looked for only where the plasmon lies under 5 eV.", "At 633 nm, depending on the polarisation, it reflects 40% across c and 32% along c, a contrast of 8 points.", "The absorption of a small sphere of it in water has no strong, clear peak between 0.5 and 5 eV, but rises to 33 μm² per μm³ by 5 eV. The sphere's plasmon needs ε₁ near −3.5 and a small ε₂.", "From 1.37 eV to 1.57 eV, ε₁ is negative for one polarisation and positive for another, and that is the widest of several such stretches. But to count as hyperbolic it has to be larger in size than ε₂ in both, and no such range is 0.05 eV wide. Within that stretch it comes nearest at 1.44 eV, where ε is 0.82 + 8.8i across c and −1.1 + 11i along c.", "The remaining notes are on the crystal's structure and ground state.", "Another structure of this formula, one from OQMD in space group P4/nmm, lies 20 meV per atom below the crystal."]}, "run_times": {"this_property": ["r²SCAN single point with independent-particle optics (6 atoms, 864 k-points, 83 bands, k·p interpolation between the k-points): 51 s on 4 vCPUs (Intel Xeon)."]}}